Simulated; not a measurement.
{"formula": "MnSb2F8", "space_group": "C2/m", "property": "orbital make-up of the electronic states", "method": {"name": "r²SCAN+U+rVV10 (U = 1.7 eV on Mn), with Löwdin's projections of the states", "program": "our DFT code", "known_error": "In our tests on eleven compounds of Cr to Ni, VASP's U, which acts on other orbitals than our DFT code's, gave the d states 1 to 9 points more of the valence edge, in one made the lowest empty state another band's, and moved the d states' centre up by up to 0.4 eV and the anion's p down by up to 0.6 in the five where those were compared, while another choice of orbitals often changes a share by 10 to 60% of itself."}, "notes": ["Our DFT code projects the states on free atoms' orbitals, made orthogonal by Löwdin's method, and our own script averages over energy, so counts and shares are approximate.", "A shell's centre is the mean energy of the middle 80% of its filled states, over all its element's atoms, and its marks are the means around their 10% and 90% points. Its count includes its share of the bonds, so a formally empty shell has one too.", "What a shell has below the lowest energy that is counted, as in the 2s bands of N, O and F, is left out, so its count can be short.", "Energies are from the valence-band top, and states are counted down to −12 eV, or −17 for Sb 5s. A shell may have gaps between its marks, so its centre is a mean and needn't be a level. Weight in a distant band can pull a mark far out, and the centre too.", "The U lowers the filled states of the shell that it acts on and raises the empty ones, so these figures depend on its size.", "The shares of the highest filled and the lowest empty state are means over any states that are degenerate with them. Those within 0.3 eV can differ, since a flatter band nearby can outweigh that state.", "The rest of the states lies in shells that aren't named, such as most elements' outer s, or in no orbital, as between the atoms. Most metals' empty p shells aren't projected on, so their neighbours' counts and shares take in part of that weight.", "These states are calculated without spin–orbit coupling, which would split Sb 5p.", "The remaining notes are on the crystal's structure and ground state.", "In our tests on five chlorides and bromides, the gap in r²SCAN with a U was up to 1.5 eV too narrow. We have tested no fluoride, whose gap may be several eV too narrow.", "r²SCAN+U+rVV10 can choose the wrong magnetic order, or give one to a crystal that really has none."], "structure": {"cell": {"a": 9.373, "b": 7.026, "c": 5.111, "beta": 107.07}, "sites": [["Mn", "2a", 0, 0, 0], ["Sb", "4i", 0.3379, 0, 0.6839], ["F", "4i", 0.133, 0, 0.7199], ["F", "4i", 0.3907, 0, 0.0896], ["F", "8j", 0.1479, 0.2032, 0.2343]], "relaxed_in": "r²SCAN+U+rVV10 (U = 1.7 eV on Mn)", "starting_structure": "a calculated one from the Alexandria database"}, "values": {"filled_shells": {"Mn 3d": {"electrons_per_atom": 5.1, "centre_eV": -1.72, "lower_mark_eV": -5.0, "upper_mark_eV": -0.2}, "Sb 5s": {"electrons_per_atom": 1.7, "centre_eV": -5.88, "lower_mark_eV": -9.6, "upper_mark_eV": -1.1}, "Sb 5p": {"electrons_per_atom": 1.1, "centre_eV": -4.89, "lower_mark_eV": -6.4, "upper_mark_eV": -1.2}, "F 2p": {"electrons_per_atom": 5.6, "centre_eV": -4.44, "lower_mark_eV": -6.6, "upper_mark_eV": -2.9}}, "shares_within_0.3_eV_of_the_valence_band_top_percent": {"Mn 3d": 58, "F 2p": 28, "Sb 5s": 6, "Sb 5p": 5, "the rest": 2}, "shares_within_0.3_eV_of_the_conduction_band_bottom_percent": {"Sb 5p": 66, "F 2p": 12, "Sb 5s": 3, "Mn 3d": 2, "the rest": 17}, "shares_of_the_highest_filled_state_percent": {"Mn 3d": 58, "F 2p": 30, "Sb 5s": 6, "Sb 5p": 4, "the rest": 2}, "shares_of_the_lowest_empty_state_percent": {"Sb 5p": 73, "F 2p": 9, "Mn 3d": 2, "Sb 5s": 1, "the rest": 16}}, "ground_state": {"method": "r²SCAN+U+rVV10", "program": "our DFT code", "energy_above_hull_meV_per_atom": 12, "magnetic_order": "antiferromagnetic"}, "run_times": {"this_property": ["Our DFT code, r²SCAN+U+rVV10 single point with density of states (22 atoms, 75 k-points, 600-point k-mesh for the density of states, spin-polarised): 97 s on 16 vCPUs (AMD EPYC)."]}}